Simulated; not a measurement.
{"formula": "La3Cu2Au4", "space_group": "C2/m", "property": "orbital make-up of the electronic states", "method": {"name": "r²SCAN, with Löwdin's projections of the states", "program": "our DFT code", "known_error": "In our tests on 61 crystals, our DFT code and VASP agreed within 0.05 eV on a centre and 1 point on a share nine times in ten, but another choice of orbitals often changes a share by 10 to 60% of itself, and typically moves a centre by 0.1 eV, or by 0.3 for an early metal's d and 0.7 for a metal's p."}, "notes": ["Our DFT code projects the states on free atoms' orbitals, made orthogonal by Löwdin's method, and our own script averages over energy, so counts and shares are approximate.", "A shell's centre is the mean energy of the middle 80% of its filled states, over all its element's atoms, and its marks are the means around their 10% and 90% points. Its count includes its share of the bonds, so a formally empty shell has one too.", "Energies are from the Fermi level, and states are counted down to −12 eV, or −17 for La 5d. A shell may have gaps between its marks, so its centre is a mean and needn't be a level. Weight in a distant band can pull a mark far out, and the centre too.", "Densities of states are of both spins, and are converged to about 5%, except beside narrow peaks and in dips. Those at the Fermi level are averaged over about 0.1 eV, so beside a steep edge they take in its tail.", "The rest of the states lies in shells that aren't named, such as most elements' outer s, or in no orbital, as between the atoms. Most metals' empty p shells aren't projected on, so their neighbours' counts and shares take in part of that weight.", "The d shell of La is wide enough to take in part of the neighbours' states, so its weight in the filled states and at the Fermi level can be too high.", "The f shell of La is empty in the free atom, so its count is mixed in from other states, and its weight in the filled states and at the Fermi level depends much on the projection.", "These states are calculated without spin–orbit coupling, which would split Au 5d."], "values": {"filled_shells": {"La 5d": {"electrons_per_atom": 2.2, "centre_eV": -2.62, "lower_mark_eV": -5.8, "upper_mark_eV": -0.2}, "La 4f": {"electrons_per_atom": 0.2, "centre_eV": -2.26, "lower_mark_eV": -5.4, "upper_mark_eV": -0.1}, "Cu 3d": {"electrons_per_atom": 9.7, "centre_eV": -2.74, "lower_mark_eV": -4.0, "upper_mark_eV": -2.2}, "Au 5d": {"electrons_per_atom": 9.6, "centre_eV": -4.95, "lower_mark_eV": -5.9, "upper_mark_eV": -3.6}}, "states_at_the_fermi_level_per_eV_per_atom": 0.66, "mean_states_per_eV_per_atom_in_ranges_from_the_fermi_level": {"−1.5 to 0 eV": 0.42, "−0.3 to 0 eV": 0.75, "0 to 0.3 eV": 0.63, "0 to 1.5 eV": 0.84}, "shares_at_the_fermi_level_percent": {"La 5d": 54, "La 4f": 7, "Au 5d": 4, "Cu 3d": 2, "the rest": 33}, "states_at_the_fermi_level_per_eV_per_atom_of_its_element": {"La 5d": 1.07, "La 4f": 0.14, "Cu 3d": 0.072, "Au 5d": 0.058}}, "structure": {"cell": {"a": 11.072, "b": 4.56, "c": 8.841, "beta": 110.73}, "sites": [["La", "2a", 0, 0, 0], ["La", "4i", 0.3339, 0, 0.3344], ["Cu", "4i", 0.3906, 0, 0.7176], ["Au", "4i", 0.0604, 0, 0.3831], ["Au", "4i", 0.2849, 0, 0.9329]], "relaxed_in": "r²SCAN", "starting_structure": "a calculated one from the Alexandria database"}, "ground_state": {"method": "r²SCAN", "program": "our DFT code", "energy_above_hull_meV_per_atom": 0, "magnetic_order": "none"}, "notes_on_the_results": {"notes": ["Within 1.5 eV of the Fermi level the density of states, per eV and atom and averaged over about 0.1 eV, is highest (1.26) at +1.10 eV. Within 1.5 eV of the Fermi level it is lowest (0.26) at −1.45 eV."]}, "run_times": {"this_property": ["Our DFT code, r²SCAN single point with density of states (9 atoms, 405 k-points, 2,048-point k-mesh for the density of states): 67 s on 16 vCPUs (AMD EPYC)."]}}